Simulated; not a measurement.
{"material": "amorphous Si₅₂Al₂₉Zr₁₀B₉ oxynitride with 16% N", "nominal_atomic_percent": {"Al": 10.84, "B": 3.36, "N": 10.02, "O": 52.61, "Si": 19.43, "Zr": 3.74}, "how_its_cells_were_made": "The learned potential PET-MAD-S 1.6 cooled 6 melts of about 100 atoms (starting temperature 3800 to 4500 K) at 100 to 120 K/ps, with its pressure corrected to DFT's, to 45% of their starting temperature, and then to 300 K in a few ps. VASP, in r²SCAN+rVV10 without spin, then relaxed each glass's atoms and volume at 0 K. Springs kept the hot anions from pairing. So fast a quench leaves more disorder than a real glass has, and the composition may really crystallise or unmix.", "cell": "Number 1 of 6. One cell's values scatter about the glass's.", "atoms_in_the_cell": {"Al": 11, "B": 3, "N": 10, "O": 52, "Si": 19, "Zr": 4}, "structure": {"method": "A learned potential's quench, last relaxed in r²SCAN+rVV10 by our DFT code.", "cubic_cell_side_angstrom": 10.612, "positions_angstrom": {"Al": [[6.88, 8.57, 5.81], [1.31, 4.54, 4.38], [9.56, 6.9, 0.01], [3.84, 5.12, 3.49], [9.3, 4.28, 8.84], [4.76, 6.28, 6.37], [3.17, 1.7, 4.3], [10.15, 0.05, 1.63], [3.8, 8.11, 4.66], [7.86, 5.88, 6.22], [5.05, 1.56, 2.38]], "B": [[2.16, 2.68, 8.58], [0.93, 4.38, 7.15], [5.65, 10.45, 4.75]], "N": [[4.73, 7.83, 0.46], [6.97, 2.06, 6.56], [4.21, 4.77, 7.22], [7.46, 4.5, 5.06], [5.11, 9.33, 5.65], [3.65, 8.49, 2.9], [7.06, 10.24, 4.46], [3.26, 10.16, 10.21], [3.05, 3.63, 4.63], [10.13, 9.71, 5.34]], "O": [[1.61, 8.38, 0.83], [0.74, 8.02, 7.16], [0.66, 9.71, 9.12], [7.12, 1.18, 9.59], [8.96, 9.52, 2.38], [0.37, 6.88, 9.6], [9.14, 7.09, 6.5], [4.57, 5.43, 1.96], [8.21, 4.54, 7.43], [0.28, 4.56, 8.27], [1.8, 0.82, 4.89], [8.69, 8.07, 9.7], [9.37, 2.44, 6.03], [9.24, 0.43, 0.2], [5.24, 0.45, 7.83], [2.94, 9.81, 7.35], [10.33, 1.26, 2.86], [3.24, 1.47, 2.55], [5.67, 3.13, 3.2], [2.84, 7.72, 9.13], [1.04, 9.62, 2.97], [2.14, 5.7, 3.33], [4.5, 6.33, 4.62], [1.01, 5.04, 6.01], [5.44, 2.94, 8.78], [1.93, 3.24, 7.22], [0.01, 3.76, 3.68], [4.15, 2.23, 6.55], [7.58, 4.86, 2.28], [1.15, 0.42, 0.72], [9.51, 3.34, 1.35], [7.1, 3.59, 0.07], [7.89, 9.36, 6.96], [5.05, 10.32, 1.79], [4.8, 5.34, 9.9], [9.24, 2.65, 9.27], [6.42, 6.9, 6.45], [3.0, 3.45, 9.33], [9.21, 0.35, 8.12], [4.85, 0.84, 4.29], [3.42, 7.43, 6.48], [2.54, 6.07, 0.45], [10.17, 6.77, 1.62], [2.13, 8.88, 5.14], [8.18, 2.57, 3.41], [5.05, 8.69, 8.45], [8.16, 7.98, 4.48], [6.54, 8.3, 2.56], [1.66, 1.5, 8.89], [0.1, 7.22, 4.31], [8.85, 5.26, 10.32], [5.15, 2.03, 0.69]], "Si": [[1.75, 7.28, 10.25], [5.08, 8.67, 1.96], [7.74, 9.15, 3.29], [8.02, 3.33, 6.2], [4.32, 4.27, 8.84], [3.36, 3.62, 6.29], [8.78, 1.15, 9.49], [5.55, 1.92, 7.34], [2.19, 8.46, 6.8], [9.73, 2.72, 2.86], [4.19, 6.16, 0.6], [7.13, 3.82, 3.5], [4.04, 8.71, 9.75], [1.69, 0.11, 9.79], [1.02, 10.06, 4.57], [6.24, 2.33, 10.23], [8.27, 4.27, 0.93], [4.58, 9.72, 7.28], [9.7, 8.01, 5.24]], "Zr": [[2.81, 10.21, 1.71], [1.11, 7.35, 2.59], [9.7, 8.82, 8.23], [8.61, 0.53, 6.1]]}}, "density": {"method": "The volume that VASP's r²SCAN+rVV10 gave after the learned potential's quench.", "known_error": "It was 4% from the measured density (root mean square) in 45 oxide glasses and dense films.", "g_per_cm3": 3.06}, "thermal_conductivity": {"method": "Calculated by the harmonic theory of Allen and Feldman, in r²SCAN+rVV10 without spin, by our plane-wave PAW DFT code. That relaxed the cell's atoms again at its volume, to 0.003 eV/Å, and found its force constants by perturbation theory, at 500 eV and Γ. They were interpolated to 4×4×4 wavevectors, with the long-ranged forces of the Born charges. A mode's diffusivity sums its couplings to the others by the heat flux, and we gave that sum's delta function a Gaussian's standard deviation of 1.6 meV, which is four spacings of the lower half of the modes. The modes have Bose–Einstein statistics, and the structure is frozen at every temperature. Anharmonicity, the long free paths of sound waves, any electrons' heat and a film's interfaces are left out.", "known_error": "It usually reads low, and it failed its check on films. For about 55 bulk oxide glasses at room temperature, it gave a median 0.8 of the measured value, and 0.65 to 1.1 for eight in ten. About a quarter of those were measured as diffusivities, which we multiplied by our own heat capacities. For 19 oxide and nitride films the median was 0.8 too, but that range was 0.5 to 1.6, and it predicted the changes between one laboratory's films no better than assuming none. In–Zn and In–Ga–Zn oxides read 0.45 to 0.75, and no oxide of Hf or Zr could be checked. Other temperatures are nearly unchecked, and the cold values can be much lower still, as Si₃N₄'s was at 100 K.", "at_300_k_w_per_m_k": 0.965, "along_x_y_and_z_at_300_k_w_per_m_k": [0.911, 0.913, 1.07], "by_temperature_w_per_m_k": {"100 K": 0.424, "150 K": 0.627, "200 K": 0.776, "250 K": 0.885, "300 K": 0.965, "400 K": 1.07, "500 K": 1.14, "600 K": 1.18}}, "dielectric_response": {"method": "Perturbation theory in r²SCAN+rVV10 by our DFT code, on a shifted 2×2×2 mesh, with the ions' part from the harmonic modes at Γ. One soft mode can dominate that part in a cell.", "known_error": "These weren't themselves checked against measurements. In 356 oxide cells both constants were a median 2% above those of a method in VASP, whose static constant erred by about 25% against measured oxides. That one was 1.6 to 1.8 times too high for five of nine films with much La or Zr, and only 0.4 to 0.6 of the four highest measured constants, those of Nb₂O₅, SrTa₂O₆, LaLuO₃ and a bismuth borate.", "electronic_dielectric_constant": 2.96, "static_dielectric_constant": 7.81, "mean_born_charges_e": {"Al": 2.87, "B": 2.22, "N": -2.17, "O": -1.83, "Si": 3.21, "Zr": 4.37}}, "run_times": ["r²SCAN+rVV10 relaxation, perturbation theory with a field and Allen–Feldman sums in our DFT code (99 atoms): 360 s on 16 vCPUs (AMD EPYC)."]}